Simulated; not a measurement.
{"formula": "VAl5", "space_group": "P6_322", "property": "orbital make-up of the electronic states", "method": {"name": "r²SCAN, with Löwdin's projections of the states", "program": "our DFT code", "known_error": "In our tests on 61 crystals, our DFT code and VASP agreed within 0.05 eV on a centre and 1 point on a share nine times in ten, but another choice of orbitals often changes a share by 10 to 60% of itself, and typically moves a centre by 0.1 eV, or by 0.3 for an early metal's d and 0.7 for a metal's p."}, "notes": ["Our DFT code projects the states on free atoms' orbitals, made orthogonal by Löwdin's method, and our own script averages over energy, so counts and shares are approximate.", "A shell's centre is the mean energy of the middle 80% of its filled states, over all its element's atoms, and its marks are the means around their 10% and 90% points. Its count includes its share of the bonds, so a formally empty shell has one too.", "Energies are from the Fermi level, and states are counted down to −17 eV. A shell may have gaps between its marks, so its centre is a mean and needn't be a level. Weight in a distant band can pull a mark far out, and the centre too.", "Densities of states are of both spins, and are converged to about 5%, except beside narrow peaks and in dips. Those at the Fermi level are averaged over about 0.1 eV, so beside a steep edge they take in its tail.", "The rest of the states lies in shells that aren't named, such as most elements' outer s, or in no orbital, as between the atoms. Most metals' empty p shells aren't projected on, so their neighbours' counts and shares take in part of that weight.", "The remaining notes are on the crystal's structure and ground state.", "r²SCAN can give a metal moments that are too large, or that the real one lacks, and can choose the wrong order."], "caution": "The crystal's structure or ground state is in some doubt; see the notes after the results.", "structure": {"cell": {"a": 4.859, "c": 8.862}, "sites": [["V", "2c", "1/3", "2/3", 0.25], ["Al", "2b", 0, 0, 0.25], ["Al", "2d", "1/3", "2/3", 0.75], ["Al", "6g", 0.6616, 0, 0]], "relaxed_in": "r²SCAN", "starting_structure": "a calculated one from the Alexandria database"}, "values": {"filled_shells": {"V 3d": {"electrons_per_atom": 4.1, "centre_eV": -1.25, "lower_mark_eV": -3.7, "upper_mark_eV": -0.3}, "Al 3p": {"electrons_per_atom": 2.2, "centre_eV": -4.09, "lower_mark_eV": -8.5, "upper_mark_eV": -0.8}}, "states_at_the_fermi_level_per_eV_per_atom": 0.47, "mean_states_per_eV_per_atom_in_ranges_from_the_fermi_level": {"−1.5 to 0 eV": 0.64, "−0.3 to 0 eV": 0.52, "0 to 0.3 eV": 0.32, "0 to 1.5 eV": 0.34}, "shares_at_the_fermi_level_percent": {"V 3d": 51, "Al 3p": 30, "the rest": 19}, "states_at_the_fermi_level_per_eV_per_atom_of_its_element": {"V 3d": 1.43, "Al 3p": 0.17}}, "ground_state": {"method": "r²SCAN", "program": "our DFT code", "energy_above_hull_meV_per_atom": 50, "magnetic_order": "antiferromagnetic"}, "notes_on_the_results": {"notes": ["Within 1.5 eV of the Fermi level the density of states, per eV and atom and averaged over about 0.1 eV, is highest (0.85) at −0.80 eV. It stays above half of that from −1.83 to +0.08 eV. Within 1.5 eV of the Fermi level it is lowest (0.23) at +0.30 eV.", "The remaining notes are on the crystal's structure and ground state.", "In its magnetic order, a distortion strains the crystal by up to 0.7% and shifts atoms by up to 0.02 Å, which is averaged out in the structure that is given."]}, "run_times": {"this_property": ["Our DFT code, r²SCAN single point with density of states (24 atoms, 160 k-points, 896-point k-mesh for the density of states, spin-polarised): 2.4 min on 16 vCPUs (AMD EPYC)."]}}